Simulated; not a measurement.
{"series": "Ru(C6H6)(chd)* + O* → Ru(cyclo[CCHCHCHCHCH])(chd)* + OH* (chd is 1,3-cyclohexadiene, C6H8) (C6H6 is benzene, C6H6) on Ru(0001)", "what_changes": "the layer that covers the face", "about": "These values are gathered from the members' own records, and the series may have further members that aren't given here. A pair of members is compared in the methods that have both. The methods disagree on it if two put it in opposite orders, each by more than any stated margin, and it's otherwise too close to tell if one is within that margin. Signs are counted likewise. A percentage is null where the mean size is within the margin. Agreement between methods doesn't show that they're right.", "quantities": [{"quantity": "the top above the reactants, in eV", "methods_and_checks": ["Plane-wave PAW DFT. rev-vdW-DF2 made the structures and vibrations, from starts that learned potentials proposed, and r²SCAN+rVV10, optB88-vdW and RPBE are single points on those structures. optB88-vdW is close kin to rev-vdW-DF2, so their agreement shows little. RPBE has no dispersion, so it binds large fragments too weakly, to the slab and to each other. A star marks what is adsorbed. Energies are electronic, with no zero-point energy unless they say so. PET-MAD ran with D3 dispersion. A covered cell keeps its whole layer, and no barrier to getting through that is counted. Against 15 barriers of small molecules on Ru, Rh, Ir and NiAl, derived from measurements (three are those of functionals that match molecular beams, one of them RPBE), the mean absolute error was 0.41 eV (46% of the mean size) in rev-vdW-DF2, 0.50 (55%) in r²SCAN+rVV10, 0.35 (39%) in optB88-vdW and 0.16 (18%) in RPBE. On average rev-vdW-DF2 put the 7 from the gas 0.56 eV (77%) too low, the 5 splittings on the surface 0.29 eV (31%) too low and the 3 recombinations 0.28 eV (22%) too high. In rev-vdW-DF2, 29 differences between them of over 0.2 eV (0.87 on average) were 58% off, and 86% had the right sign. So rev-vdW-DF2 missed our pass mark (0.2 eV and 25%, with differences under 50% off and 85% right in sign). RPBE met it. Trends between faces are barely tested. No measured case had a halogen, a precursor or a large ligand, or was on Mo or a silicide. That check is of clean faces. Among spectators only two values were checked, water's binding among O on Ru and CO's barrier to burning among O on Rh (with 0.44 of a layer, against the measured 0.5), and the mean absolute error was 0.18 eV (20% of the mean size) in rev-vdW-DF2, 0.33 (37%) in r²SCAN+rVV10, 0.18 (21%) in optB88-vdW and 0.27 (30%) in RPBE. These are too few for a pass."], "members": [{"member": "none", "rev-vdW-DF2": 1.47, "r²SCAN+rVV10": 1.58, "optB88-vdW": 1.52, "RPBE": 1.51}, {"member": "O*, 8 in the cell, or 5.0 a nm²", "note": "Its own record lists doubts.", "rev-vdW-DF2": 1.72, "r²SCAN+rVV10": 1.88, "optB88-vdW": 1.71, "RPBE": 1.42}, {"member": "O*, 12 in the cell, or 7.5 a nm²", "note": "Its own record lists doubts.", "rev-vdW-DF2": 1.57, "r²SCAN+rVV10": 1.73, "optB88-vdW": 1.41, "RPBE": 1.02}], "agreement": {"margin": 0.05, "all methods but RPBE": {"on_each_member's_sign": {"agree": 3, "disagree": 0}, "on_each_pair's_order": {"agree": 2, "disagree": 1}}, "all methods": {"on_each_member's_sign": {"agree": 3, "disagree": 0}, "on_each_pair's_order": {"agree": 1, "disagree": 2}}, "r²SCAN+rVV10 against rev-vdW-DF2": {"on_each_member's_sign": {"agree": 3, "disagree": 0}, "on_each_pair's_order": {"agree": 3, "disagree": 0}, "mean_difference": 0.143, "mean_absolute_difference_as_percent_of_the_mean_size": 9.0, "mean_absolute_difference_in_changes_between_members_as_percent_of_their_mean_size": 20.0}, "optB88-vdW against rev-vdW-DF2": {"on_each_member's_sign": {"agree": 3, "disagree": 0}, "on_each_pair's_order": {"agree": 2, "disagree": 1}, "mean_difference": -0.04, "mean_absolute_difference_as_percent_of_the_mean_size": 4.6, "mean_absolute_difference_in_changes_between_members_as_percent_of_their_mean_size": 84.0}, "RPBE against rev-vdW-DF2": {"on_each_member's_sign": {"agree": 3, "disagree": 0}, "on_each_pair's_order": {"agree": 1, "disagree": 2}, "mean_difference": -0.27, "mean_absolute_difference_as_percent_of_the_mean_size": 18.7, "mean_absolute_difference_in_changes_between_members_as_percent_of_their_mean_size": 236.0}}}]}